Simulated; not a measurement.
{"formula": "Mn4(PO4)3", "space_group": "Cc", "property": "relaxed structure and formation energy", "method": {"name": "r²SCAN+U (U = 1.7 eV on Mn)", "program": "dft", "known_error": "On oxides and halides with a U in our tests, it missed measured formation enthalpies by 0.03 eV per atom and volumes by 1% on average. Its competing phases and elements may have used any of our builds. Put on one zero, their energies agreed within 0.13 meV per atom in nine of ten, but about one magnetic run in fifty ended in another state."}, "notes": ["DFT took every step of the relaxation. No distortion of lower symmetry was looked for, except any that an order of spins or orbitals brings, so the crystal may be unstable against one.", "The hull is built from a list of measured and predicted phases of these elements, in the same method. Most of those were relaxed by a learned potential and then loosely by DFT, which in a few left the potential's cell as it was.", "The energies of the metals with a U, and of O₂, F₂ and Cl₂, each have a shift that is fitted to measured formation enthalpies.", "A label such as Mn1 counts that element's sites, in the structure's order.", "The formation energy is relative to Mn's fitted energy, black P (measured enthalpies usually start from red P or else from white P, which lies higher) and O₂'s fitted energy.", "The relaxed crystal is itself among the listed phases, one from the Materials Project.", "In our tests on oxides of divalent Mn or Ni, the gap in r²SCAN with a U was mostly too narrow, by up to 1.8 eV.", "r²SCAN+U can choose the wrong magnetic order, or give one to a crystal that really has none."], "caution": "Some of these results are doubtful; see the notes after them.", "values": {"formation_energy_eV_per_atom": -2.39, "energy_above_hull_meV_per_atom": 12, "band_gap_eV": 0.53, "gap_is_direct": false, "least_direct_gap_eV": 0.74, "density_g_per_cm3": 3.72, "volume_Å3_per_atom": 11.84, "magnetic_order": "ferrimagnetic", "kind_of_order_is_decided_in_this_method": false, "net_moment_μB_per_formula_unit": 14.0, "dimensions_of_bonding": 3, "is_polar": true, "nearest_neighbours_Å": {"P–O": 1.5, "Mn–O": 1.87}, "neighbours": {"Mn1": "6 O at 2.16 to 2.59 Å [distorted MnO₆ trigonal prism]", "Mn2": "6 O at 2.13 to 2.46 Å", "Mn3": "6 O at 1.87 to 2.15 Å [MnO₆ octahedron, uneven bonds, angles 81 to 106°]", "Mn4": "6 O (5 at 2.04 to 2.17 and 1 at 2.51 Å)", "P1, P2 and P3": "4 O at 1.50 to 1.58 Å", "O1, O2, O3, O4, O9 and O12": "1 P at 1.53 to 1.56 Å and 2 Mn at 2.03 to 2.24 Å", "O5 and O8": "1 P at 1.50 to 1.53 Å and 1 Mn at 1.87 to 2.04 Å (P–O–Mn 137 to 144°)", "O6": "1 P at 1.53 Å and 2 Mn at 2.05 and 2.51 Å", "O7": "1 P at 1.58 Å and 2 Mn at 1.93 and 2.17 Å", "O10": "1 P at 1.57 Å and 3 Mn (1 at 2.19, 1 at 2.39 and 1 at 2.46 Å)", "O11": "1 P at 1.58 Å and 3 Mn (1 at 2.12, 1 at 2.23 and 1 at 2.59 Å)"}, "shortest_distances_of_other_pairs_Å": {"Mn–Mn": 3.23}, "lowest_mixture_of_other_formulas": [{"formula": "Mn2P2O7", "space_group": "C2/m", "share_of_atoms": 0.772, "formation_energy_eV_per_atom": -2.459}, {"formula": "Mn7O8(PO4)", "space_group": "I4_1/acd", "share_of_atoms": 0.175, "formation_energy_eV_per_atom": -2.173, "structure_is_by_analogy": true}, {"formula": "MnPO4", "space_group": "P2_1/c", "share_of_atoms": 0.053, "formation_energy_eV_per_atom": -2.34, "structure_is_by_analogy": true}], "energy_above_that_mixture_meV_per_atom": 12}, "structure": {"cell": {"a": 12.279, "b": 12.614, "c": 6.446, "beta": 115.66}, "sites": [["Mn", "4a", 0, 0.0074, 0], ["Mn", "4a", 0.0177, 0.252, 0.2028], ["Mn", "4a", 0.2342, 0.3462, 0.0739], ["Mn", "4a", 0.3024, 0.1409, 0.8202], ["P", "4a", 0.0162, 0.2054, 0.6985], ["P", "4a", 0.2569, 0.3981, 0.5809], ["P", "4a", 0.2708, 0.1198, 0.297], ["O", "4a", 0.0569, 0.2776, 0.9089], ["O", "4a", 0.1101, 0.1264, 0.6864], ["O", "4a", 0.1344, 0.1114, 0.2434], ["O", "4a", 0.1934, 0.34, 0.3471], ["O", "4a", 0.2009, 0.5082, 0.5573], ["O", "4a", 0.2379, 0.3316, 0.7607], ["O", "4a", 0.2822, 0.1996, 0.1186], ["O", "4a", 0.3174, 0.0155, 0.2559], ["O", "4a", 0.3452, 0.1667, 0.537], ["O", "4a", 0.3958, 0.4088, 0.6527], ["O", "4a", 0.4226, 0.3758, 0.2138], ["O", "4a", 0.4687, 0.2278, 0.979]], "relaxed_in": "r²SCAN+U (U = 1.7 eV on Mn)", "before_relaxation": {"source": "a calculated one from the Materials Project", "space_group": "Cc", "cell": {"a": 12.08, "b": 13.238, "c": 6.466, "beta": 115.69}, "sites": [["Mn", "4a", 0, 0.0045, 0], ["Mn", "4a", 0.0245, 0.2365, 0.2144], ["Mn", "4a", 0.2256, 0.3512, 0.0661], ["Mn", "4a", 0.3156, 0.1459, 0.8434], ["P", "4a", 0.0219, 0.1976, 0.7063], ["P", "4a", 0.2537, 0.3953, 0.5853], ["P", "4a", 0.2846, 0.1075, 0.3222], ["O", "4a", 0.0631, 0.2634, 0.9231], ["O", "4a", 0.1199, 0.1257, 0.6892], ["O", "4a", 0.1426, 0.0984, 0.2517], ["O", "4a", 0.1938, 0.3361, 0.3537], ["O", "4a", 0.1959, 0.4985, 0.5689], ["O", "4a", 0.2375, 0.327, 0.7652], ["O", "4a", 0.3033, 0.1765, 0.1431], ["O", "4a", 0.3427, 0.0043, 0.336], ["O", "4a", 0.3479, 0.1654, 0.5571], ["O", "4a", 0.3978, 0.4081, 0.6597], ["O", "4a", 0.425, 0.3805, 0.2129], ["O", "4a", 0.4746, 0.2354, 0.9885]]}}, "notes_on_the_results": {"notes": ["The crystal's relaxation moved far from the starting structure.", "Through its 6 O, each Mn shares edges with 2 to 3 Mn and 0 to 1 P, and corners with 1 to 4 Mn (Mn–O–Mn 105 to 127°) and 4 to 6 P. Through its 4 O, P1 shares an edge with 1 Mn, and corners with 7 Mn. Through its 4 O, P2 shares corners with 8 Mn. Through its 4 O, P3 shares corners with 7 Mn.", "Started from a learned potential's guess instead, DFT ends with 20 of the 38 atoms over 0.15 Å from the places that are given, by up to 0.50 Å for O. That is 49 meV lower for all 38 atoms together.", "Another structure of this formula, one from the Materials Project in space group I2_12_12_1, lies 3 meV per atom above the crystal, which counts as a tie, and its volume is about 4% smaller.", "The magnetic order is undecided, since the lowest states are too close to rank with confidence.", "Occupations of the d shells' natural orbitals, out of 1 for each spin, with U = 1.7 eV on Mn: Mn1, majority 1.00 × 3, 0.99 × 2 and minority 0.08, 0.06, 0.04, 0.03, 0.02; Mn2, majority 1.00 × 3, 0.99 × 2 and minority 0.08, 0.06, 0.03, 0.02 × 2; Mn3, majority 1.00 × 2, 0.99 × 2, 0.47 and minority 0.21, 0.13, 0.07 × 2, 0.04; Mn4, majority 1.00 × 2, 0.99, 0.98, 0.97 and minority 0.08, 0.07, 0.04, 0.03, 0.02.", "The electrons with a U may settle in several states, and this is the lowest that a search found in this cell.", "The band gap is indirect, from the zone-boundary point k = (0.5, 0.5, −0.5) to a point near k = (0.03, 0.53, 0). Both edges of the gap belong to the majority spin. The least direct gap within one spin lies at a point near k = (0.03, 0.49, 0.01). Here k is in the reciprocal axes of the conventional cell."]}, "run_times": {"relaxation_and_ground_state": ["The learned potential PET-OMat, first guess at the structure, which DFT may not use (38 atoms): 18 s on 4 vCPUs (AMD EPYC).", "r²SCAN+U single point, 10 runs (38 atoms, spin-polarised): from 25 s (12 k-points, light settings) to 11 min (96 k-points) on 4 vCPUs, summing to 23 min.", "r²SCAN+U single point, 3 runs (38 atoms, spin-polarised): from 5 s to 5 s (both of those: 96 k-points) on one H100 GPU, summing to 16 s.", "r²SCAN+U single point (38 atoms, 12 k-points, spin-polarised, light settings): 22 s on 16 vCPUs (AMD EPYC).", "r²SCAN+U search for the lowest filling of the orbitals, 3 runs (38 atoms, 12 k-points, spin-polarised, light settings): 73 s to 3.3 min each on 4 vCPUs, summing to 7.0 min.", "r²SCAN+U search for the lowest filling of the orbitals (38 atoms, 12 k-points, spin-polarised, light settings): 33 s on 16 vCPUs (AMD EPYC).", "r²SCAN+U relaxation, 2 runs (38 atoms, 45 k-points, spin-polarised): 5 s (3 steps) and 7 s (7 steps) on one H100 GPU.", "r²SCAN+U relaxation (38 atoms, 36 k-points, spin-polarised, 15 steps): 5.8 min on 4 vCPUs (AMD EPYC).", "r²SCAN+U single point, 156 runs (spin-polarised): from 26 s (38 atoms, 45 k-points, light settings) to 1.9 min (38 atoms, 96 k-points) on 16 vCPUs, summing to 1.9 h.", "r²SCAN+U relaxation, 6 runs (38 atoms, 45 k-points, spin-polarised): from 62 s (7 steps) to 2.2 min (9 steps) on 16 vCPUs (AMD EPYC), summing to 11 min.", "r²SCAN+U single point with band energies, 2 runs (38 atoms, 90 k-points, spin-polarised): 8 s (bands at 95 k-points) and 11 s (bands at 185 k-points) on one H100 GPU.", "Together these used 37 vCPU-hours and 47 s of an H100."]}}